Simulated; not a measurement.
{"material": "amorphous Nb₆₂Ti₂₃Zr₁₅ oxide", "family": "optical oxide films and glasses", "design": {"base": "Nb", "second": "Zr", "second_percent": 15, "third": "Ti", "third_percent": 23, "fourth": null, "fourth_percent": 0}, "nominal_atomic_percent": {"Nb": 18.73, "O": 69.79, "Ti": 6.95, "Zr": 4.53}, "method": "One cell of this glass, which learned potentials quenched from the melt and DFT then relaxed. One cell's values scatter about the glass's. Springs kept the hot anions from pairing. So fast a quench leaves more disorder than a real glass has, and the composition may really crystallise or unmix. VASP then calculated the cells in r²SCAN+rVV10 at one k-point, without spin. A learned potential proposes how the ions follow a strain or a field, and directions in which it slides are pinned. That can leave one cell's modulus a fifth too high. The moduli are Voigt's averages, an upper bound. Neighbours are counted within 1.32 times the cation's usual distance to its three nearest anions, and their means are over the cations. The mean bond length averages each kind of bond's median. The formation energy is from the elements' crystals and molecules, with no correction. The electrons' responses are plain r²SCAN's. The spectrum is of independent electrons on a finer mesh, with the empty bands raised by HSE06's shift. Tauc's line is fitted where α is 30,000 to 200,000 per cm, and no gap is given where it ends well below the cells' lowest transitions. The index is at 633 nm, from ε∞ in a finite field, with that spectrum's dispersion.", "check_against_measurements": {"summary": "Against measurements on dense films and bulk glasses of oxides and oxynitrides, this method's mean error, and its root-mean-square error in a change, were: density 1% low and 5% (45 cases); Young's modulus 18% low and 21% (29 cases); index 1% high and 3% (34 cases); dielectric constant κ 3% low and 37% (76 cases); Tauc gap 13% low and 23% (31 cases, and 1 with no value). Over amorphous materials of all sorts, they were 1% high and 2% for 50 bond lengths, and 1% high and 13% for 53 coordination numbers. No formation energy or thermal conductivity was compared.", "properties": {"density": {"bar": "met", "least_change_taken_as_resolved": "12%"}, "Young's modulus": {"bar": "missed, with an error in a change of 21% (23% among films), against a bar of 11% and 64% for predicting no change", "least_change_taken_as_resolved": "26%"}, "refractive index": {"bar": "missed, with an error in a change of 4.1% among films, against a bar of 3.5% and 19% for predicting no change", "least_change_taken_as_resolved": "7%"}, "dielectric constant κ": {"bar": "missed, with an error in a change of 37% (45% among films), against a bar of 15% and 90% for predicting no change", "least_change_taken_as_resolved": "57%"}, "Tauc gap": {"bar": "missed, with an error in a change of 23%, against a bar of 9% and 39% for predicting no change", "least_change_taken_as_resolved": "26%"}, "mean bond length": {"bar": "missed, with an error in a change of 2.7% among films, against a bar of 2% and 22% for predicting no change", "least_change_taken_as_resolved": "4%"}, "mean coordination number": {"bar": "missed, with an error in a change of 13% (15% among films), against a bar of 10% and 69% for predicting no change", "least_change_taken_as_resolved": "17%"}}}, "atoms_in_the_cell": {"Nb": 18, "O": 67, "Ti": 7, "Zr": 4}, "density_g_per_cm3": 4.72, "youngs_modulus_gpa": 106.174, "mean_coordination": 5.897, "mean_bond_length_angstrom": 1.986, "formation_energy_ev_per_atom": -3.057, "bulk_modulus_gpa": 78.519, "shear_modulus_gpa": 41.649, "failures": [], "structure_from_the_learned_potential": {"cubic_cell_side_angstrom": 10.679, "positions_angstrom": {"Nb": [[9.798, 6.419, 8.028], [3.136, 3.615, 9.451], [6.72, 4.401, 2.772], [0.34, 2.894, 7.6], [3.097, 4.452, 6.19], [8.11, 3.139, 0.181], [9.854, 1.733, 3.046], [7.988, 3.415, 5.779], [10.383, 5.613, 1.05], [8.035, 0.206, 5.883], [5.887, 6.952, 5.587], [0.632, 8.213, 10.02], [6.491, 9.015, 2.873], [5.262, 1.117, 1.767], [0.318, 1.086, 10.317], [1.405, 7.313, 5.069], [3.591, 10.388, 9.434], [6.208, 8.796, 8.223]], "O": [[4.704, 8.72, 9.544], [9.662, 5.745, 2.712], [3.918, 1.594, 2.976], [8.762, 1.672, 4.646], [0.853, 2.035, 3.679], [6.773, 3.212, 4.259], [2.359, 6.629, 3.467], [10.404, 8.426, 8.365], [6.328, 2.657, 1.35], [6.994, 3.683, 9.457], [7.645, 7.455, 5.851], [0.272, 0.834, 8.117], [1.327, 2.736, 6.097], [7.528, 9.885, 7.408], [10.184, 4.635, 7.7], [9.671, 10.626, 2.679], [9.767, 10.096, 5.951], [5.217, 10.624, 8.155], [9.564, 4.287, 10.588], [9.115, 7.429, 0.647], [4.751, 0.583, 0.112], [8.307, 8.272, 3.133], [7.294, 8.445, 9.617], [10.662, 7.871, 3.948], [7.042, 10.036, 4.681], [3.831, 1.932, 8.688], [3.644, 6.959, 1.419], [2.893, 8.66, 4.562], [4.555, 9.644, 2.373], [6.815, 0.101, 2.192], [3.07, 5.676, 9.726], [5.41, 7.887, 4.017], [8.685, 3.016, 2.178], [0.769, 7.324, 1.12], [6.443, 7.905, 1.351], [9.133, 4.591, 5.026], [10.171, 6.88, 6.157], [4.598, 4.336, 8.151], [10.523, 9.795, 0.164], [2.431, 8.532, 9.87], [1.657, 8.449, 6.599], [2.121, 0.429, 10.368], [4.239, 0.432, 5.618], [0.26, 6.307, 9.603], [1.64, 5.625, 5.747], [8.994, 1.663, 10.168], [1.656, 9.295, 2.295], [8.176, 6.175, 8.862], [7.464, 5.181, 1.133], [4.881, 8.571, 6.423], [6.981, 5.852, 4.01], [4.979, 4.72, 2.56], [5.951, 6.916, 7.667], [4.436, 5.671, 5.739], [3.945, 2.745, 6.05], [1.679, 0.159, 5.551], [6.973, 4.655, 6.765], [9.207, 2.44, 6.993], [1.166, 2.759, 9.474], [2.811, 3.937, 4.181], [0.249, 1.813, 1.24], [1.209, 4.665, 1.492], [2.674, 10.243, 7.798], [5.691, 6.16, 10.054], [2.081, 4.247, 7.821], [6.686, 1.686, 6.543], [3.435, 3.575, 0.553]], "Ti": [[4.953, 1.45, 7.053], [6.231, 5.089, 8.484], [3.117, 8.447, 2.657], [4.014, 7.003, 10.324], [7.397, 6.937, 0.152], [0.649, 10.148, 6.874], [3.362, 9.557, 6.107]], "Zr": [[8.947, 6.649, 4.475], [2.971, 4.983, 2.412], [10.169, 8.765, 2.139], [2.665, 1.79, 4.586]]}}, "structure_relaxed_by_dft": {"cubic_cell_side_angstrom": 10.661, "positions_angstrom": {"Nb": [[9.801, 6.443, 8.002], [3.137, 3.616, 9.408], [6.748, 4.412, 2.737], [0.336, 2.901, 7.565], [2.948, 4.439, 5.998], [8.131, 3.092, 0.152], [9.821, 1.737, 3.052], [7.922, 3.434, 5.781], [10.24, 5.625, 1.046], [8.041, 0.23, 5.91], [5.916, 6.813, 5.659], [0.689, 8.23, 10.04], [6.44, 9.007, 2.968], [5.28, 1.152, 1.769], [0.31, 1.095, 10.305], [1.408, 7.28, 5.018], [3.6, 10.397, 9.423], [6.203, 8.819, 8.175]], "O": [[4.746, 8.722, 9.517], [9.669, 5.762, 2.78], [3.945, 1.573, 2.991], [8.769, 1.708, 4.683], [0.87, 1.909, 3.653], [6.779, 3.207, 4.217], [2.368, 6.604, 3.421], [10.509, 8.485, 8.332], [6.351, 2.691, 1.316], [7.126, 3.679, 9.371], [7.624, 7.457, 5.946], [0.284, 0.814, 8.089], [1.273, 2.666, 6.035], [7.556, 9.946, 7.464], [10.248, 4.684, 7.66], [9.58, 10.642, 2.619], [9.763, 10.082, 5.958], [5.232, 10.632, 8.131], [9.595, 4.222, 10.535], [9.094, 7.418, 0.676], [4.777, 0.582, 0.117], [8.282, 8.268, 3.158], [7.301, 8.406, 9.573], [10.654, 7.926, 3.957], [7.037, 10.02, 4.719], [3.736, 1.861, 8.651], [3.628, 6.922, 1.365], [2.937, 8.607, 4.524], [4.546, 9.584, 2.397], [6.781, 0.133, 2.266], [3.056, 5.684, 9.626], [5.457, 7.835, 4.094], [8.692, 3.054, 2.185], [0.747, 7.346, 1.133], [6.424, 7.918, 1.391], [9.089, 4.625, 5.098], [10.159, 6.953, 6.153], [4.717, 4.184, 8.36], [10.511, 9.787, 0.169], [2.504, 8.518, 9.955], [1.754, 8.316, 6.591], [2.104, 0.421, 10.339], [4.211, 0.413, 5.659], [0.226, 6.357, 9.607], [1.428, 5.517, 5.577], [8.962, 1.577, 10.147], [1.645, 9.336, 2.306], [8.168, 6.143, 8.779], [7.57, 5.213, 1.137], [4.95, 8.552, 6.43], [6.98, 5.843, 4.031], [5.001, 4.733, 2.513], [5.865, 6.871, 7.706], [4.24, 5.734, 5.791], [3.919, 2.764, 6.009], [1.691, 0.049, 5.571], [6.793, 4.751, 6.634], [9.15, 2.495, 7.029], [1.126, 2.767, 9.427], [2.756, 3.871, 4.063], [0.25, 1.846, 1.232], [1.166, 4.771, 1.41], [2.676, 10.134, 7.813], [5.704, 6.125, 10.082], [2.125, 4.199, 7.72], [6.665, 1.715, 6.52], [3.401, 3.568, 0.546]], "Ti": [[4.915, 1.488, 7.036], [6.271, 5.093, 8.487], [3.076, 8.415, 2.609], [4.012, 6.994, 10.263], [7.328, 6.988, 0.179], [0.641, 10.052, 6.934], [3.369, 9.457, 6.099]], "Zr": [[8.927, 6.686, 4.492], [2.96, 4.956, 2.315], [10.125, 8.773, 2.144], [2.656, 1.682, 4.592]]}}, "run_times": ["melt and quench on the learned potential PET-MAD-S 1.6, 6 runs (96 to 103 atoms): 3,389 to 4,074 s each on 4 vCPUs (Intel Xeon).", "r²SCAN+rVV10 relaxation in VASP, 6 runs (96 to 103 atoms): 526 to 2,192 s each on 16 vCPUs (AMD EPYC, Intel Xeon).", "r²SCAN response to a field in VASP, 4 runs (99 to 103 atoms): 1,895 to 3,847 s each on 16 vCPUs (AMD EPYC, Intel Xeon).", "r²SCAN+rVV10 force constants in VASP, 4 runs (99 to 103 atoms): 684 to 1,448 s each on 16 vCPUs (AMD EPYC, Intel Xeon).", "r²SCAN+rVV10 elastic constants in VASP, 6 runs (96 to 103 atoms): 783 to 1,351 s each on 16 vCPUs (AMD EPYC, Intel Xeon).", "HSE06 levels in VASP, 4 runs (99 to 103 atoms): 245 to 309 s each on 16 vCPUs (AMD EPYC, Intel Xeon).", "r²SCAN optical spectrum in VASP, 4 runs (99 to 103 atoms): 691 to 1,161 s each on 16 vCPUs (AMD EPYC, Intel Xeon)."]}